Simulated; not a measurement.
{"formula": "Ba8InGe2", "space_group": "C2/m", "property": "Bader charges", "method": {"name": "r²SCAN, with Bader's analysis of the density", "program": "our DFT code", "known_error": "In our tests on over 100 crystals, our DFT code's and VASP's mean charges of an element differed by 0.01 e in the median, and by about 0.3 e at most, in perchlorates, where our DFT code's match a calculation with all the electrons."}, "notes": ["Sites are numbered by element in the order of the structure's list, and are given only where an element's atoms differ by 0.05 e or more.", "A Bader charge is not an oxidation state: in a salt it's usually smaller, and in an alloy it also counts how the atoms share the space.", "Our own script averages the atoms' charges, and gives any maximum of the density on a bond between two like atoms of a non-metal or metalloid to those atoms.", "Electrons between the atoms, as in an electride, count as an atom's unless the density has a maximum there."], "caution": "The crystal's structure or ground state is in some doubt; see the notes after the results.", "values": {"mean_charges_e": {"Ba": 0.85, "In": -2.37, "Ge": -2.22}, "charges_of_unlike_sites_e": {"Ba1": 0.69, "Ba2": 1.01, "Ba3": 0.88, "Ba4": 0.82}, "mean_basin_volumes_Å3": {"Ba": 39.0, "In": 68.5, "Ge": 54.0}}, "structure": {"cell": {"a": 21.323, "b": 5.81, "c": 8.092, "beta": 102.93}, "sites": [["Ba", "4i", 0.0927, 0, 0.4425], ["Ba", "4i", 0.1695, 0, 0.9553], ["Ba", "4i", 0.2935, 0, 0.6736], ["Ba", "4i", 0.4572, 0, 0.2034], ["In", "2a", 0, 0, 0], ["Ge", "4i", 0.3022, 0, 0.2755]], "relaxed_in": "r²SCAN", "starting_structure": "a calculated one from the Alexandria database"}, "ground_state": {"method": "r²SCAN", "program": "our DFT code", "energy_above_hull_meV_per_atom": 58, "magnetic_order": "antiferromagnetic"}, "notes_on_the_results": {"notes": ["The remaining notes are on the crystal's structure and ground state.", "DFT often gives a metal weak moments that the real one lacks, so this one's may not be real."]}, "run_times": {"this_property": ["Our DFT code, r²SCAN single point with Bader charges, 2 runs (22 atoms, 100 k-points, spin-polarised): 4.6 to 12 min each on 16 vCPUs (AMD EPYC)."]}}